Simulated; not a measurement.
{"formula": "Li2Mg2P3O9N", "space_group": "P2_13", "property": "point defect", "of": {"defect": "O vacancy", "site": ["O", "12b", 0.0094, 0.8861, 0.2099]}, "method": {"name": "HSE06 supercell at one k-point, with the atoms held where r²SCAN left them after a search in PBEsol, and corrected for its size", "program": "VASP 6.6.1, with our DFT code for the band gap and the permittivities, and pydefect 0.10.1 for the correction", "known_error": "Seven anion vacancies' levels were 0.5 eV from measured ones on average."}, "notes": ["Charges from +4 to −2 were calculated, in a supercell of 68 atoms whose images lie 9.1 Å apart. There, at one mean-value k-point, away from Γ, VASP relaxed 14 defect structures with PBEsol, and then, with r²SCAN, the best at each charge that the defect held. A relaxation stops, often at its first step in the second functional, once it is predicted to gain under 4 meV more in the first or 8 meV in the second, and that gain is counted. One that runs out of steps may have up to 50 meV left. The size correction (after Kumagai and Oba) uses a static permittivity of 6.3. Of three sites it is on the one that is lowest at a charge of +2, by 0.13 and 0.70 eV in PBEsol. Its other charges were started only there, and on another site its levels may differ.", "The remaining notes are on the crystal's structure and ground state.", "The gap in r²SCAN is typically 20 to 30% too narrow, by our tests."], "caution": "Some of these results are doubtful; see the notes after them.", "structure": {"cell": {"a": 9.107}, "sites": [["Li", "4a", 0.0583, 0.0583, 0.0583], ["Li", "4a", 0.8345, 0.8345, 0.8345], ["Mg", "4a", 0.4018, 0.4018, 0.4018], ["Mg", "4a", 0.5806, 0.5806, 0.5806], ["P", "12b", 0.092, 0.2665, 0.347], ["O", "12b", -0.005, 0.6342, 0.1019], ["O", "12b", 0.0094, 0.8861, 0.2099], ["O", "12b", 0.0389, 0.7999, 0.8233], ["N", "4a", 0.2025, 0.2025, 0.2025]], "relaxed_in": "r²SCAN", "starting_structure": "a calculated one from the Open Quantum Materials Database"}, "values": {"host_band_gap_eV": 7.46, "stable_charges": [2, 0, -1, -2], "further_charges_may_be_stable": true, "transition_levels": [{"charges": "+2/0", "above_valence_band_eV": 2.67, "below_conduction_band_eV": 4.79}, {"charges": "0/-1", "above_valence_band_eV": 6.09, "below_conduction_band_eV": 1.37}, {"charges": "-1/-2", "above_valence_band_eV": 6.63, "below_conduction_band_eV": 0.83}]}, "ground_state": {"method": "r²SCAN", "program": "our DFT code", "energy_above_hull_meV_per_atom": 1, "magnetic_order": "none"}, "notes_on_the_results": {"notes": ["VASP then ran HSE06 on five of the defect's structures and on the perfect cell, with the atoms held. Those are the states that were stable in r²SCAN or might become so, and the hybrid hasn't tested any other charge. The valence-band top is the perfect cell's highest level, moved by r²SCAN's step from its k-point to the true top, and the gap of 7.5 eV is HSE06's by our DFT code.", "As the Fermi level rises through the gap, the defect's charge seems to go from +2 to 0, then −1, then −2. (+2/0) lies 2.67 eV above the valence-band top and 4.79 eV below the conduction-band bottom. It takes more than one electron at once (negative U), and there the charge +1 lies 0.30 eV higher. (0/−1) lies 6.09 eV above the valence-band top and 1.37 eV below the conduction-band bottom. (−1/−2) lies 6.63 eV above the valence-band top and 0.83 eV below the conduction-band bottom.", "Counting from the valence-band top, the study from r²SCAN's energies, in the same gap, has (+2/0) at 2.56 eV; (0/−1) at 5.96 eV; (−1/−2) at 6.70 eV.", "At a charge of +2, its nearest P (at first 1.52 Å away) moves about 0.85 Å outwards, and one O and one P have formed a bond of 1.69 Å. At a charge of 0, its nearest P (at first 1.52 Å away) moves about 0.25 Å inwards. At a charge of −1, with one unpaired electron and 57% of the atoms' spin on one P, its nearest P (at first 1.52 Å away) moves about 0.55 Å inwards. At a charge of −2, its nearest P (at first 1.52 Å away) moves about 0.65 Å inwards.", "The study in r²SCAN has these doubts, which the hybrid hasn't tested. A separate search, for the crystal's doping limits, found this defect lower, with a formation energy at the valence-band top of 20.22 eV at a charge of −3 and 27.78 eV at −4, though perhaps on another site. So a stable charge or a level may be missing or wrong here.", "In the study in r²SCAN, the last electron at a charge of −1 and −2 is bound hardly more deeply, if at all, than one that traps itself in the perfect crystal, which gains 1.62 eV with its self-interaction avoided. So it may belong or pass to the host, and those charges may not be stable. HSE06 often makes so wide a gap too narrow, by a few tenths of an eV or, in the widest, by over 2 eV, so levels may lie further from one edge or both than is given, and one just inside the true gap may be missed."]}, "run_times": {"this_property": ["Our DFT code, r²SCAN single point (68 atoms, 3×3×3 k-mesh): 12 s on 16 vCPUs (Intel Xeon).", "Our DFT code, HSE06 single point with band energies (68 atoms, 2×2×2 k-mesh, bands at 1 k-point): 4.1 min on 16 vCPUs (Intel Xeon).", "Our DFT code, r²SCAN single point with band energies (68 atoms, 32 k-points, bands at 4 k-points): 18 s on 16 vCPUs (Intel Xeon).", "Our DFT code, r²SCAN DFPT Γ-point phonons, permittivity and Born charges with their ground state (68 atoms, 3×3×3 k-mesh, further k-points of its own for the field's response): 9.4 min on 16 vCPUs (Intel Xeon).", "pydefect, finite-size charge corrections, 21 runs: 2 to 4 s each on 4 vCPUs, summing to 49 s.", "Its runs, timed or not, include those on the perfect crystal, and the semilocal search for the defect's structures."]}}